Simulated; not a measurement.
{"formula": "MgTiNi14", "space_group": "P4/mmm", "property": "relaxed structure and formation energy", "method": {"name": "r²SCAN", "program": "dft", "known_error": "On magnetic metals in our tests, it missed measured formation enthalpies by 0.08 eV per atom and volumes by 2% on average. Its competing phases and elements may have used any of our builds. Put on one zero, their energies agreed within 0.13 meV per atom in nine of ten, but about one magnetic run in fifty ended in another state."}, "notes": ["A learned potential took the relaxation's first steps, and DFT finished it. No distortion of lower symmetry was looked for, except any that an order of spins or orbitals brings, so the crystal may be unstable against one.", "The hull is built from a list of measured and predicted phases of these elements, in the same method. Most of those were relaxed by a learned potential and then loosely by DFT, which in a few left the potential's cell as it was.", "In our tests the cohesive energies of 22 transition metals missed by 0.4 eV per atom on average, and a compound carries its elements' errors in proportion.", "The states at the Fermi level are averaged over about 0.1 eV.", "A label such as Ni1 counts that element's sites, in the structure's order.", "The formation energy is relative to hcp Mg, ω-Ti (lower in r²SCAN than its usual form) and ferromagnetic fcc Ni.", "Our list of phases has no other structure of this formula, so none was compared.", "r²SCAN can give a metal moments that are too large, or that the real one lacks, and can choose the wrong order."], "structure": {"cell": {"a": 4.994, "c": 7.09}, "sites": [["Mg", "1a", 0, 0, 0], ["Ti", "1c", 0.5, 0.5, 0], ["Ni", "1b", 0, 0, 0.5], ["Ni", "1d", 0.5, 0.5, 0.5], ["Ni", "2e", 0, 0.5, 0.5], ["Ni", "2f", 0, 0.5, 0], ["Ni", "8r", 0.2519, 0.2519, 0.2598]], "relaxed_in": "r²SCAN", "before_relaxation": {"source": "a calculated one from the Alexandria database", "space_group": "P4/mmm", "cell": {"a": 5.052, "c": 7.151}, "sites": [["Mg", "1a", 0, 0, 0], ["Ti", "1c", 0.5, 0.5, 0], ["Ni", "1b", 0, 0, 0.5], ["Ni", "1d", 0.5, 0.5, 0.5], ["Ni", "2e", 0, 0.5, 0.5], ["Ni", "2f", 0, 0.5, 0], ["Ni", "8r", 0.2521, 0.2521, 0.2591]]}}, "values": {"formation_energy_eV_per_atom": -0.096, "energy_above_hull_meV_per_atom": 51, "cohesive_energy_eV_per_atom": 4.57, "band_gap_eV": 0.0, "states_at_fermi_level_per_eV_per_atom": 1.01, "unenhanced_sommerfeld_coefficient_mJ_per_K2_per_mol_of_atoms": 2.37, "density_g_per_cm3": 8.39, "volume_Å3_per_atom": 11.05, "magnetic_order": "ferromagnetic", "kind_of_order_is_decided_in_this_method": true, "net_moment_μB_per_formula_unit": 7.86, "dimensions_of_bonding": 3, "is_polar": false, "nearest_neighbours_Å": {"Ni–Ni": 2.44, "Mg–Ni": 2.5, "Ti–Ni": 2.5}, "neighbours": {"Mg": "12 Ni (4 at 2.50 and 8 at 2.56 Å) [cuboctahedron]", "Ti": "12 Ni (4 at 2.50 and 8 at 2.54 Å) [cuboctahedron]", "Ni1, Ni2 and Ni3": "12 Ni at 2.44 to 2.50 Å [cuboctahedron]", "Ni4": "2 Mg at 2.50 Å, 2 Ti at 2.50 Å and 8 Ni at 2.55 Å [cuboctahedron]", "Ni5": "10 Ni at 2.44 to 2.55 Å, 1 Ti at 2.54 Å and 1 Mg at 2.56 Å [cuboctahedron]"}, "shortest_distances_of_other_pairs_Å": {"Mg–Ti": 3.53}, "lowest_mixture_of_other_formulas": [{"formula": "Ni", "share_of_atoms": 0.562}, {"formula": "TiNi3", "space_group": "P6_3/mmc", "share_of_atoms": 0.25, "formation_energy_eV_per_atom": -0.465, "structure_is_from": "the Materials Project"}, {"formula": "MgNi2", "space_group": "P6_3/mmc", "share_of_atoms": 0.188, "formation_energy_eV_per_atom": -0.167, "structure_is_from": "the Materials Project"}], "energy_above_that_mixture_meV_per_atom": 51}, "run_times": {"relaxation_and_ground_state": ["The learned potential PET-OMat, first guess at the structure, which DFT may not use (16 atoms): 7 s on 4 vCPUs (AMD EPYC).", "r²SCAN single point, 13 runs (16 atoms): from 17 s (245 k-points, light settings) to 50 s (245 k-points, spin-polarised, light settings) on 4 vCPUs (Intel Xeon), summing to 8.4 min.", "r²SCAN single point, 4 runs (spin-polarised): from 17 s (32 atoms, 100 k-points, light settings) to 2.4 min (32 atoms, 588 k-points) on 16 vCPUs, summing to 4.7 min.", "r²SCAN relaxation, 3 runs: from 10 s (16 atoms, 216 k-points, spin-polarised, 4 steps) to 72 s (32 atoms, 128 k-points, spin-polarised, 5 steps) on 16 vCPUs, summing to 1.7 min.", "r²SCAN single point with band energies (16 atoms, 1,176 k-points, bands at 144 k-points, spin-polarised): 29 s on 16 vCPUs (AMD EPYC).", "Together these used 2.4 vCPU-hours."]}}